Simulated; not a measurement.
{"formula": "Tb4Fe3B6", "space_group": "C2/m", "property": "surface energy and work function", "of": {"face": "(0 0 1)", "termination": "half a plane of Fe, with 2 Tb at 1.68 Å beneath it as cut"}, "method": {"name": "r²SCAN on a slab", "program": "our DFT code", "known_error": "In our r²SCAN tests on four faces of Fe and Ni, work functions were 0.25 to 1.0 eV too low, and Fe's mean surface energy matched measurement; other magnets' are untested."}, "notes": ["The slab was started in the crystal's magnetic order, and no other was tried at the face.", "The surface stress is rough: in our test on one face of a metal, it went from 0.8 to 1.9 N/m with the mesh and the thickness.", "The moments are sizes, for each element's outermost atoms, however deep those lie. Each is within a sphere whose radius is about 0.4 of its atom's shortest bond, so a change in that bond at the face changes the value by that alone.", "The cut leaves half of one plane on each side, and a face that ends in a whole plane can have very different values.", "The cut breaks 12.1 Tb–Fe (3.05 to 3.31 Å), 8.1 Tb–Tb (3.54 Å) and 4.0 Fe–Fe (2.48 Å) bonds per nm², for the two new faces together.", "The slab is bare and stoichiometric. A learned potential (PET-OMat) chose its cut and starting positions, from which r²SCAN relaxed it. A reconstruction may have been missed, and no other thickness was tried.", "The remaining notes are on the crystal's structure and ground state.", "Tb is calculated as trivalent, with its 4f electrons held in the core, so their moment and levels are left out. Its PAW file is pslibrary's, regenerated with an added f projector that was set by agreement with VASP.", "r²SCAN puts the magnetic metals Cr, Fe and Co too low in energy beside many of their compounds, so one that has been made can seem unstable, most of all where that element is among its competing phases.", "r²SCAN can give a metal moments that are too large, or that the real one lacks, and can choose the wrong order."], "values": {"surface_energy_J_per_m2": 1.08, "work_function_eV": 3.53, "tensile_surface_stress_averaged_over_directions_N_per_m": 0.6, "outer_atoms_move_out_from_slab_middle_A": {"Fe": -0.28}, "moment_within_spheres_of_topmost_atoms_μB": {"Fe": 2.96}, "their_moment_within_spheres_in_the_crystal_μB": {"Fe": 3.01}}, "structure": {"cell": {"a": 9.282, "b": 5.335, "c": 7.558, "beta": 105.34}, "sites": [["Tb", "4i", 0.2253, 0, 0.77], ["Tb", "4i", 0.4433, 0, 0.2313], ["Fe", "2a", 0, 0, 0], ["Fe", "4i", 0.1277, 0, 0.3322], ["B", "4h", 0, 0.1678, 0.5], ["B", "8j", 0.1668, 0.3339, 0.5012]], "relaxed_in": "r²SCAN", "starting_structure": "a calculated one from the Materials Project", "slab": {"atoms": 52, "thickness_A": 14.6, "surface_cell": {"a": 5.34, "b": 9.28, "gamma": 90.0}}}, "ground_state": {"method": "r²SCAN", "program": "our DFT code", "energy_above_hull_meV_per_atom": 70, "magnetic_order_without_4f_moments": "antiferromagnetic"}, "notes_on_the_results": {"notes": ["Another cut of this face gives 1.1 J/m², as the mean of its two sides.", "The remaining notes are on the crystal's structure and ground state.", "The crystal's relaxation began in space group R-3m with 13 atoms in the primitive cell, and didn't keep that symmetry."]}, "run_times": {"this_property": ["The learned potential PET-OMat, first guess at the structure, which DFT may not use (26 atoms): 10 s on 4 vCPUs (AMD EPYC).", "The learned potential PET-OMat, screening and relaxations of candidate slabs, 4 runs: from 73 s (at most 96 atoms, 1 face) to 2.9 min (at most 165 atoms, 7 faces) on 16 vCPUs, summing to 8.7 min.", "Our DFT code, r²SCAN relaxation in a fixed cell, 6 runs (spin-polarised, cell with vacuum): from 2.3 min (52 atoms, 28 k-points, 5 steps) to 41 min (78 atoms, 20 k-points, 14 steps) on 16 vCPUs, summing to 97 min.", "Our DFT code, r²SCAN single point, 9 runs (spin-polarised): from 3.3 min (26 atoms, 594 k-points) to 56 min (78 atoms, 44 k-points, cell with vacuum) on 16 vCPUs, summing to 2.4 h.", "Together these used 67 vCPU-hours.", "These runs were for 6 cuts of its faces together."]}}